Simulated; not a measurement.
{"formula": "Ag2Te", "space_group": "P2_1/c", "property": "a calculation that gave no result", "of": {"calculation": "the study of a defect", "settings": {"put": "vacancy", "on": "Ag", "light": true}}, "method": {"name": "the study of a defect, for the crystal as relaxed in r²SCAN", "program": "dft"}, "notes": ["The remaining notes are on the crystal's structure and ground state.", "A real form can lie above another if it is made at high pressure or temperature. DFT can also misrank two forms, as r²SCAN puts rutile above anatase, and hcp Co above bcc.", "r²SCAN puts Cu's and Ag's filled d levels too high, so such a compound's gap is typically 0.6 to 1.1 eV too narrow, and can close."], "caution": "The crystal's structure or ground state is in some doubt; see the notes after the results.", "structure": {"cell": {"a": 8.004, "b": 4.498, "c": 9.054, "beta": 121.93}, "sites": [["Ag", "4e", 0.0322, 0.1174, 0.1589], ["Ag", "4e", 0.3349, 0.645, 0.3471], ["Te", "4e", 0.2724, 0.1468, 0.5316]], "relaxed_in": "r²SCAN", "starting_structure": "a measured one from the Crystallography Open Database"}, "ground_state": {"method": "r²SCAN", "program": "dft", "energy_above_hull_meV_per_atom": 9, "magnetic_order": "none"}, "notes_on_the_results": {"notes": ["The crystal has no gap in HSE06, so its defects have no levels.", "The remaining notes are on the crystal's structure and ground state.", "The crystal lies 9 meV per atom above another structure of this formula, one from our own calculations in space group P2_1/c too but with its atoms arranged differently."]}, "run_times": {"this_calculation": ["r²SCAN single point (12 atoms, 32 k-points): 12 s on 4 vCPUs (AMD EPYC).", "HSE06 single point with band energies (12 atoms, 54 k-points, bands at 5 k-points): 3.3 min on 16 vCPUs (AMD EPYC).", "HSE06 single point (12 atoms, 54 k-points): 97 s on 16 vCPUs (AMD EPYC).", "Together these used 79 vCPU-minutes."]}}